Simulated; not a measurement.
{"formula": "BaSr3Si2", "space_group": "Pmc2_1", "property": "refractive index and optical absorption", "method": {"name": "r²SCAN by independent particles, moved to HSE06's gap, without excitons, local fields, phonons or spin–orbit coupling", "program": "dft", "known_error": "In our tests on 54 crystals with direct gaps over 1.2 eV, it missed the refractive index measured below the gap by 3% on average, while Abbe numbers were about a quarter too high, and absorption near the edge was often only half the measured."}, "caution": "The crystal's structure or ground state is in some doubt; see the notes after the results.", "values": {"refractive_index_at_long_wavelengths": 3.64, "electronic_permittivity": 13.3, "refractive_index_at_589_nm": 4.08, "refractive_index_at_589_nm_by_polarisation": {"along a": 4.12, "along b": 4.31, "along c": 3.86}, "birefringence_at_long_wavelengths": 0.112, "birefringence_at_589_nm": 0.445, "abbe_number": null, "onset_of_direct_absorption_at_1_per_μm_eV": 0.57, "onset_above_band_gap_eV": 0.03, "onset_of_direct_absorption_at_10_per_μm_eV": 1.49, "direct_absorption_at_589_nm_per_μm": 51, "efficiency_of_an_ideal_solar_cell_0.5_μm_thick_by_direct_absorption_percent": 15.7}, "structure": {"cell": {"a": 5.198, "b": 9.618, "c": 8.353}, "sites": [["Ba", "2a", 0, 0.0756, 0], ["Sr", "2a", 0, 0.3314, 0.3726], ["Sr", "2b", 0.5, 0.174, 0.6678], ["Sr", "2b", 0.5, 0.4254, 0.0439], ["Si", "2a", 0, 0.3547, 0.7589], ["Si", "2b", 0.5, 0.1516, 0.2786]], "relaxed_in": "r²SCAN", "starting_structure": "a calculated one from the Alexandria database"}, "ground_state": {"method": "r²SCAN", "program": "dft", "energy_above_hull_meV_per_atom": 4, "magnetic_order": "none"}, "notes_on_the_results": {"notes": ["Every transition is moved up by 0.20 eV, which makes the least direct gap 0.54 eV, as in HSE06. That is also its band gap.", "The transition across r²SCAN's least direct gap, at Γ, is allowed: its Kane energy 2|p|²/m is 1.24 eV, as a mean over polarisations (3.7 along a, 0.00 along b and 0.00 along c).", "Some polarisation reaches 1 per μm at 0.54 eV, and at 1.25 eV all of them do, a spread of 0.71 eV. By axis, it is first reached at 0.54 eV along a, 1.25 eV along b and 0.93 eV along c.", "Up to 8 eV, the mean ε₂, smoothed, has a peak of 19 at 2.1 eV.", "Light of 589 nm lies above the direct gap, so the index there is the real part of a complex one, which we haven't tested and which can change fast with the wavelength. The mean index doesn't rise from 656 nm to 486, where it is 4.63 and 3.05, so it has no Abbe number.", "Sunlight (AM1.5G) offers 65.4 mA/cm² above the band gap of 0.54 eV, of which a film 500 nm thick on a mirror, with no reflection at its front, absorbs 62.1. With only the radiative loss of a perfect absorber with that gap, a film's efficiency would be 15.7%.", "The onsets share the error of HSE06's gap. In our tests on 27 semiconductors to which it gave under 1 eV, HSE06 missed the measured gap by 0.2 eV on average.", "The remaining notes are on the crystal's structure and ground state.", "In r²SCAN, a gap as narrow as this crystal's is often half the real one, or less."]}, "run_times": {"this_property": ["HSE06 single point with band energies (12 atoms, 54 k-points, bands at 7 k-points): 42 s on 32 vCPUs (AMD EPYC).", "r²SCAN single point with independent-particle optics, 2 runs (12 atoms, 90 k-points): 54 s (1 k-point for the optics, 57 empty bands) and 13 min (112 empty bands) on 4 vCPUs (AMD EPYC).", "Together these used 79 vCPU-minutes."]}}